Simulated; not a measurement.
{"material": "a (101) superlattice of rutile TiO₂ and GeO₂, with 2 and 2 planes of cations in turn, stress-free", "wanted": "its permittivity, soft modes and gap, as a capacitor's dielectric", "series": ["a (101) superlattice of rutile TiO₂ and another oxide, with 2 and 2 planes of cations in turn, stress-free: that oxide changes", "a (hkl) superlattice of rutile TiO₂ and GeO₂, with 2 and 2 planes of cations in turn, stress-free: the layers' plane changes", "a (101) superlattice of rutile TiO₂ and GeO₂, stress-free: the number of planes of each changes"], "method": "Plane-wave PAW DFT in VASP 6.6.1 (a patched build, r10), at 0 K and without spin, in a neutral periodic cell, Ti₈Ge₈O₃₂. It has a cutoff of 600 eV, mostly the GW potentials, a correction for Pulay stress, and 32 k-points, moved a quarter of a step off Γ. The learned potential PET-MAD searched for distortions from 34 shaken starts, and PBEsol relaxed its lowest minimum. Each functional relaxed the atoms and the lattice itself, and went on downhill wherever a vibration at Γ was unstable, alone or with a strain, whose stiffness was taken from the learned potential. So only distortions with this cell's period were tried. Force constants are by central differences: along all 141 directions in PBEsol, and along the soft and polar ones (13 in r²SCAN+rVV10 and 11 in the LDA) in the others, with PBEsol's between the rest. Optical permittivities and Born charges are by perturbation theory, which VASP doesn't have for meta-GGAs. So each permittivity that is labelled r²SCAN+rVV10 has that functional's structure and forces, but PBEsol's optical part and Born charges on that structure. For fields of 1 MV/cm, the atoms are relaxed at fixed strain under the field's forces on their zero-field Born charges, with the symmetry that the field leaves. Gaps are on a finer mesh through Γ. A hybrid's is for the r²SCAN+rVV10 structure, as PBEsol's gap there plus the hybrid's change from it on a coarse mesh. The dielectric-dependent hybrid is PBE0 with its share of exact exchange set to 1 over PBEsol's mean optical permittivity there. In r²SCAN+rVV10 the force on an atom of Ge has a numerical ripple as it crosses the real-space grid. That was measured by sliding the whole crystal rigidly, at one k-point, and taken off the force constants, though some of it remains in the structure and in the values in a field. ", "definitions": "Permittivities are relative and at fixed strain, for one domain with classical ions at 0 K, and have no part from moving walls, hopping defects or carriers. a, b and c are the conventional axes of the ideal rutile structure, as this cell deforms them. Where it shears them, values along a, b and c are along the three perpendicular directions that lie nearest to them. A mean is a third of the trace. A numerical range is for every force constant being 0.1 eV/Å² stiffer or softer, and a permittivity is given as over a value where a direction that carries a dipole is too flat to resolve. The permittivity between two fields is the change in electric displacement over the change in field, each applied to the relaxed cell. An axis's soft mode is the lowest transverse vibration that gives at least a tenth of the ions' permittivity along it, or else the one that gives most. Where several give about a tenth, a slight change in the forces can change which that is. A negative frequency is an imaginary one. A polar distortion is one that allows a polarisation which the ions on their ideal sites wouldn't, and may be only a dopant's off-centring. Shifts are from the nearest ideal sites, less the anions' mean shift. Their polarisation has no part from the electrons, and includes that of the atoms that move around a dopant or vacancy, which isn't ferroelectricity. Space groups hold within 0.012 Å, and coordinations are Hoppe's effective ones. A cell's framework is the bonds of the cations on Ti's sites, up to 1.3 times each one's mean length. The cell counts as its phase while it keeps most of the ideal framework's bonds, gains few others, and keeps roughly its shape, so it may be tilted, distorted, or rebuilt around a dopant.", "known_errors": ["Against measurements, where the first method is judged by marks that were set beforehand. In these checks alone, a cell with any polar distortion counts as having a 1/ε of 0, since none of the measured crystals is ferroelectric.", "1/ε of rutile, anatase, SnO₂ and GeO₂ at room temperature, in r²SCAN+rVV10, PBEsol and the LDA: 7 values are off by a mean 27%, 31% and 21%, or with signs −23%, −31% and −19% (mark 20%). That misses.", "1/ε of rutile, titanates and BaZrO₃ under 50 K, in r²SCAN+rVV10, PBEsol and the LDA: 6 values are off by a mean 32%, 49% and 31%, or with signs −27%, −49% and −2.7% (mark 20%). That misses.", "1/ε between undoped oxides or their axes, in r²SCAN+rVV10, PBEsol and the LDA: 20 changes are off by 23%, 24% and 26% of their mean size (mark 50%); the sign is right in 20, 20 and 20 of 20 (mark 80%). That passes. Scored again afterwards, with each polar cell's own permittivity: 20 changes are off by 24%, 26% and 26% of their mean size; the sign is right in 20, 19 and 20 of 20.", "SrTiO₃'s permittivity between ±1 MV/cm at room temperature, from a fit that is probably extrapolated, and which of two directions in rutile a field lowers more, in r²SCAN+rVV10, PBEsol and the LDA: 1 value is off by 39%, 54% and 17%, or with signs 39%, 54% and 17% (mark 30%); the sign is right in 1, 1 and 1 of 1 (mark 100%). That misses.", "Undoped oxides' soft modes at room temperature, in r²SCAN+rVV10, PBEsol and the LDA: 11 values are off by a mean 17%, 27% and 15%, or with signs −14%, −27% and −9% (mark 15%). That misses.", "Undoped oxides' lattice constants at room temperature, in r²SCAN+rVV10, PBEsol and the LDA: 12 values are off by a mean 0.2%, 0.3% and 1.2%, or with signs −0.2%, −0.3% and −1.2% (mark 0.5%). That passes.", "Undoped oxides' optical permittivity, which for the first method is PBEsol's on its structure, in r²SCAN+rVV10, PBEsol and the LDA: 7 values are off by a mean 15%, 16% and 15%, or with signs 15%, 16% and 15% (mark 10%). That misses.", "Undoped oxides' gaps, mostly optical ones, in HSE06, the dielectric-dependent hybrid, r²SCAN+rVV10, PBEsol and the LDA: 18 values are off by a mean 8%, 6%, 29%, 42% and 40%, or with signs −2.6%, 3.0%, −29%, −42% and −40% (mark 10%); 11 changes are off by 38%, 20%, 38%, 48% and 43% of their mean size (mark 50%); the sign is right in 10, 11, 10, 9 and 10 of 11 (mark 80%). That passes.", "No superlattice has a check against measurements.", "Undoped rutile TiO₂ is much too soft here. Its permittivity in r²SCAN+rVV10 is about 270 along a and 440 along c, against a measured 90 and 167 at room temperature, and 115 and 251 at 4 K (Samara and Peercy). So it probably turns polar too readily with strain or dopants. In PBEsol even the stress-free crystal distorts, by its vibration at (½, ½, ¼), which the real one doesn't.", "A ferroelectric cell's permittivity is that of one frozen domain. So a dopant or strain that makes it more polar can lower it here, and yet raise it at room temperature, by bringing the Curie point nearer. No such permittivity has a check against measurements.", "A finer k-mesh moved a soft mode's force constant by up to 0.1 eV/Å² in rutile, anatase and SrTiO₃, which is about 3% of a permittivity of 100, and 30% of one of 1,000. Equivalent axes can differ by as much. Four cases were repeated whole on finer meshes, which moved their gaps by under 1%.", "In the first 63 repeats in Quantum ESPRESSO, with other potentials, PBEsol's 1/ε differed by a median 3%. Soft crystals differed more: KTaO₃'s permittivity was about 330 here and 2,500 there, and BaO's 109 and 75.", "The learned potential slightly favours polar forms. Of the first 135 cells that were searched again from another seed, two ended lower, by 1 and 4 meV per formula unit. "], "static_permittivity_normal_to_the_layers": {"r²SCAN+rVV10": 23.6, "PBEsol": 25.3, "LDA": 23.4}, "static_permittivity_along_a_b_c": {"r²SCAN+rVV10": [29.7, 39.2, 24.6], "PBEsol": [29.4, 39.2, 24.9], "LDA": [28.8, 37.3, 24.2]}, "mean_static_permittivity": {"r²SCAN+rVV10": 31.2, "PBEsol": 31.1, "LDA": 30.1}, "principal_static_permittivities": {"r²SCAN+rVV10": [23.4, 31.0, 39.2], "PBEsol": [24.6, 29.6, 39.2], "LDA": [23.2, 29.8, 37.3]}, "optical_permittivity_along_a_b_c": {"PBEsol on the r²SCAN+rVV10 structure": [5.56, 5.7, 6.3], "PBEsol": [5.49, 5.65, 6.28], "LDA": [5.51, 5.66, 6.24]}, "normal to the layers": {"static_permittivity's_numerical_range": {"r²SCAN+rVV10": [23.5, 23.7], "PBEsol": [25.1, 25.4], "LDA": [23.3, 23.6]}, "permittivity_between_fields_of_±1_MV_per_cm": {"r²SCAN+rVV10": 23.5, "PBEsol": 25.2, "LDA": 23.4}, "polarisation_gained_in_each_field_uC_per_cm2": {"r²SCAN+rVV10": [1.99, 1.99], "PBEsol": [2.14, 2.14], "LDA": [1.98, 1.98]}, "energy_stored_in_each_field_J_per_cm3": {"r²SCAN+rVV10": [0.99, 0.99], "PBEsol": [1.07, 1.07], "LDA": [1.0, 1.0]}}, "soft_mode_along_a_b_c_per_cm": {"r²SCAN+rVV10": [267, 149, 403], "PBEsol": [250, 145, 386], "LDA": [265, 149, 401]}, "its_share_of_the_ions'_permittivity": {"r²SCAN+rVV10": [0.28, 0.18, 0.63], "PBEsol": [0.23, 0.12, 0.63], "LDA": [0.35, 0.14, 0.63]}, "the_cell's_lowest_and_highest_optical_vibration_per_cm": {"PBEsol": [99, 803]}, "gap_eV": {"r²SCAN+rVV10": 2.47, "PBEsol": 2.06, "LDA": 2.01, "HSE06": 3.79, "dielectric-dependent hybrid": 3.75}, "dielectric-dependent_hybrid's_share_of_exact_exchange": 0.171, "space_group": {"r²SCAN+rVV10": "P2_1/c", "PBEsol": "P2_1/c", "LDA": "P2_1/c"}, "a_b_c_A": {"r²SCAN+rVV10": [4.491, 4.487, 2.927], "PBEsol": [4.508, 4.502, 2.928], "LDA": [4.463, 4.458, 2.909]}, "angles_deg": {"r²SCAN+rVV10": [90.0, 89.8, 90.0], "PBEsol": [90.0, 89.9, 90.0], "LDA": [90.0, 89.8, 90.0]}, "volume_per_formula_unit_A3": {"r²SCAN+rVV10": 29.49, "PBEsol": 29.71, "LDA": 28.95}, "mean_polar_shift_of_Ti_along_a_b_c_A": {"r²SCAN+rVV10": [0.0, 0.0, 0.0], "PBEsol": [0.0, 0.0, 0.0], "LDA": [0.0, 0.0, 0.0]}, "what_explains_them_in_r²SCAN+rVV10": {"by_element": {"Ti": {"mean_bond_A": 1.94, "shortest_bond_A": 1.86, "coordination": 5.8, "largest_shift_A": 0.14, "mean_PBEsol_born_charge_along_a_b_c_e": [5.43, 5.86, 5.97]}, "Ge": {"mean_bond_A": 1.898, "shortest_bond_A": 1.872, "coordination": 6.0, "largest_shift_A": 0.04, "mean_PBEsol_born_charge_along_a_b_c_e": [4.43, 4.32, 5.32]}, "O": {"largest_shift_A": 0.09, "mean_PBEsol_born_charge_along_a_b_c_e": [-2.47, -2.54, -2.82]}}, "framework's_bonds": {"ideal": 96, "lost": 0, "new": 0}, "valence_edge": {"over_the_mean_potential_at_the_oxygen_cores_eV": 123.01, "elements'_shares": {"O": 1.0}}, "conduction_edge": {"over_the_mean_potential_at_the_oxygen_cores_eV": 125.48, "elements'_shares": {"Ti": 0.86, "O": 0.1}}}, "changes": {"from": "rutile TiO₂, stress-free", "1000 over the mean static permittivity": {"r²SCAN+rVV10": 29.0, "PBEsol": 30.0, "LDA": 29.1, "methods_agree_on_the_sign": "yes"}, "the gap, in eV": {"r²SCAN+rVV10": 0.26, "PBEsol": 0.19, "LDA": 0.17, "HSE06": 0.39, "dielectric-dependent hybrid": 0.75, "methods_agree_on_the_sign": "yes"}}, "r²SCAN+rVV10_structure": {"cell_A": [[0.0, 4.487, 0.0], [8.99, 0.0, 5.867], [8.974, 0.0, -5.842]], "fractional_positions": {"Ti": "0.4990 0.9943 0.2403; 0.0010 0.9943 0.9903; 0.5010 0.2557 0.0097; 0.4990 0.9943 0.7403; 0.0010 0.9943 0.4903; 0.5010 0.2557 0.5097; 0.9990 0.2557 0.2597; 0.9990 0.2557 0.7597", "Ge": "0.5020 0.5042 0.2496; 0.9980 0.5042 0.9996; 0.4980 0.7458 0.0004; 0.5020 0.5042 0.7496; 0.9980 0.5042 0.4996; 0.4980 0.7458 0.5004; 0.0020 0.7458 0.2504; 0.0020 0.7458 0.7504", "O": "0.1949 0.0776 0.3234; 0.3051 0.0776 0.0734; 0.6949 0.1724 0.1766; 0.1877 0.3345 0.0718; 0.1949 0.0776 0.8234; 0.3051 0.0776 0.5734; 0.6949 0.1724 0.6766; 0.8051 0.1724 0.4266; 0.1877 0.3345 0.5718; 0.3123 0.3345 0.3218; 0.7013 0.4302 0.4199; 0.7987 0.4302 0.1699; 0.1954 0.5767 0.3273; 0.3046 0.5767 0.0773; 0.6954 0.6733 0.1727; 0.2013 0.8198 0.0801; 0.8051 0.1724 0.9266; 0.3123 0.3345 0.8218; 0.7013 0.4302 0.9199; 0.7987 0.4302 0.6699; 0.1954 0.5767 0.8273; 0.3046 0.5767 0.5773; 0.6954 0.6733 0.6727; 0.8046 0.6733 0.4227; 0.2013 0.8198 0.5801; 0.2987 0.8198 0.3301; 0.6877 0.9155 0.4282; 0.8123 0.9155 0.1782; 0.8046 0.6733 0.9227; 0.2987 0.8198 0.8301; 0.6877 0.9155 0.9282; 0.8123 0.9155 0.6782"}}, "run_times": ["a search with the learned potential PET-MAD, 3 runs (24 to 48 atoms): 45 to 141 s each on 16 vCPUs (AMD EPYC).", "PBEsol relaxation in VASP, 3 runs (48 atoms): 723 to 1,236 s each on 32 vCPUs (Intel Xeon).", "PBEsol forces on displaced atoms in VASP, 21 runs (48 atoms): 1,018 to 2,697 s each on 32 vCPUs (AMD EPYC, Intel Xeon).", "r²SCAN+rVV10 relaxation in VASP, 3 runs (48 atoms): 4,066 to 6,534 s each on 32 vCPUs (AMD EPYC, Intel Xeon).", "PBEsol permittivity and Born charges by perturbation theory in VASP, 2 runs (48 atoms): 10,877 to 27,869 s each on 32 vCPUs (AMD EPYC, Intel Xeon).", "r²SCAN+rVV10 forces on displaced atoms in VASP, 8 runs (48 atoms): 2,256 to 3,407 s each on 32 vCPUs (AMD EPYC, Intel Xeon).", "r²SCAN+rVV10 forces on a crystal that slides across the grid in VASP, 6 runs (24 to 48 atoms): 154 to 1,818 s each on 16 vCPUs (AMD EPYC, Intel Xeon).", "perturbation theory in VASP, with no result as it passed its time limit: 32,404 s on 32 vCPUs (AMD EPYC).", "r²SCAN+rVV10 relaxation under constant forces in VASP (48 atoms): 5,586 s on 32 vCPUs (AMD EPYC).", "r²SCAN+rVV10 levels on a fine mesh in VASP (48 atoms): 688 s on 32 vCPUs (AMD EPYC).", "PBEsol relaxation under constant forces in VASP (48 atoms): 1,892 s on 32 vCPUs (AMD EPYC).", "PBEsol levels on a fine mesh in VASP, 2 runs (48 atoms): 274 to 443 s each on 32 vCPUs (AMD EPYC).", "LDA relaxation in VASP, 2 runs (48 atoms): 1,120 to 2,551 s each on 32 vCPUs (AMD EPYC, Intel Xeon).", "LDA forces on displaced atoms in VASP, 5 runs (48 atoms): 1,264 to 1,631 s each on 32 vCPUs (AMD EPYC, Intel Xeon).", "LDA permittivity and Born charges by perturbation theory in VASP (48 atoms): 10,869 s on 32 vCPUs (AMD EPYC).", "LDA relaxation under constant forces in VASP (48 atoms): 1,569 s on 32 vCPUs (AMD EPYC).", "LDA levels on a fine mesh in VASP (48 atoms): 258 s on 32 vCPUs (Intel Xeon).", "HSE06 single point in VASP, 3 runs (24 to 48 atoms): 557 to 2,067 s each on 32 vCPUs (AMD EPYC, Intel Xeon).", "dielectric-dependent hybrid single point in VASP (48 atoms): 1,450 s on 32 vCPUs (Intel Xeon).", "PBEsol relaxation in VASP, 6 runs (24 atoms): 185 to 577 s each on 16 vCPUs (AMD EPYC, Intel Xeon).", "PBEsol forces on displaced atoms in VASP, 9 runs (24 atoms): 512 to 931 s each on 16 vCPUs (AMD EPYC, Intel Xeon).", "r²SCAN+rVV10 relaxation in VASP, 4 runs (24 atoms): 936 to 1,492 s each on 16 vCPUs (AMD EPYC, Intel Xeon).", "PBEsol permittivity and Born charges by perturbation theory in VASP, 2 runs (24 atoms): 937 to 1,226 s each on 16 vCPUs (AMD EPYC).", "r²SCAN+rVV10 forces on displaced atoms in VASP, 4 runs (24 atoms): 676 to 924 s each on 16 vCPUs (AMD EPYC, Intel Xeon).", "LDA relaxation in VASP, 2 runs (24 atoms): 311 to 877 s each on 16 vCPUs (AMD EPYC).", "LDA forces on displaced atoms in VASP, 2 runs (24 atoms): 286 to 407 s each on 16 vCPUs (AMD EPYC, Intel Xeon).", "PBEsol levels on a fine mesh in VASP, 2 runs (24 atoms): 126 to 295 s each on 16 vCPUs (AMD EPYC, Intel Xeon)."]}